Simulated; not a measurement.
{"formula": "Ti5V8", "space_group": "R-3m", "property": "plasma frequency and Fermi velocity", "method": {"name": "r²SCAN", "program": "The DFT code and BoltzTraP2 26.3.1", "known_error": "In our tests on 28 metals, its plasma frequencies missed the measured ones by 13% in the median and were mostly too high, most of all in the magnets Fe and FeSn, at 1.7 and 2.6 times the measured."}, "notes": ["BoltzTraP2 interpolated the bands from 968 irreducible k-points. The sums over the Fermi surface are at 300 K, without spin–orbit coupling. The plasma frequency is Drude's, unscreened. All electrons are taken to have one mean free path λ, which isn't calculated. Correlations that make electrons heavier are left out.", "These are the figures of the magnetic order that is given, and can change much with that order.", "The remaining notes are on the crystal's structure and ground state.", "r²SCAN can give a metal moments that are too large, or that the real one lacks, and can choose the wrong order."], "structure": {"cell": {"a": 4.879, "c": 28.663}, "sites": [["Ti", "3a", 0, 0, 0], ["Ti", "6c", 0, 0, 0.1667], ["Ti", "6c", 0, 0, 0.3516], ["V", "6c", 0, 0, 0.4571], ["V", "18h", 0.1651, 0.8349, 0.7451]], "relaxed_in": "r²SCAN", "starting_structure": "a calculated one from the Open Quantum Materials Database"}, "values": {"plasma_frequency_eV": 2.5, "rms_fermi_velocity_1e5_m_per_s": 1.7, "resistivity_times_mean_free_path_1e-16_ohm_m2": 15.2, "lowest_plasma_frequency_eV": 1.53, "highest_plasma_frequency_eV": 2.87, "resistivity_times_mean_free_path_along_best_axis_1e-16_ohm_m2": 11.9, "resistivity_times_mean_free_path_along_worst_axis_1e-16_ohm_m2": 32.8, "spin_polarisation_of_current_percent": 1}, "ground_state": {"method": "r²SCAN", "program": "dft", "energy_above_hull_meV_per_atom": 134, "magnetic_order": "ferrimagnetic"}, "notes_on_the_results": {"notes": ["The plasma frequency is 2.87 eV in the ab plane and 1.53 along c, with a root mean square of 2.50.", "The resistivity times λ is 11.9 × 10⁻¹⁶ Ω m² in the ab plane and 32.8 along c, with a harmonic mean of 15.2.", "The mean plasma frequency is 1.77 eV for the majority spin and 1.76 eV for the minority spin, which add in squares. In these sums the two spins have 0.48 and 0.78 states per eV and atom, with root-mean-square velocities of 1.95 and 1.52 × 10⁵ m/s. With one relaxation time, the current's spin polarisation is 1%, in favour of the majority spin."]}, "run_times": {"this_property": ["r²SCAN single point with band energies, 8 runs (13 atoms, 500 k-points, spin-polarised): from 27 s (bands at 50 k-points) to 2.0 min (bands at 320 k-points) on 16 vCPUs, summing to 7.0 min.", "BoltzTraP2, band interpolation and Boltzmann transport, 4 runs (13 atoms, 26 bands): from 6 s (50 irreducible k-points) to 13 s (968 irreducible k-points) on 4 vCPUs (Intel Xeon), summing to 33 s.", "Together these used 1.9 vCPU-hours."]}}